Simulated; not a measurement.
{"formula": "CuAu5", "space_group": "Amm2", "property": "Mössbauer parameters", "of": {"nucleus": "197Au"}, "method": {"name": "r²SCAN", "program": "dft", "known_error": "Those of linear gold(I) were 11 to 38% too small, and those of square-planar gold(III) up to 1.9 mm/s off, most of all where the measured one is near zero."}, "notes": ["Spin–orbit coupling is left out, which can move the gradients at and beside Au. In our tests it moved some heavy elements' by next to nothing, and Bi's in Bi₂Se₃ by over half.", "Where the asymmetry is near 1, the signs and Vzz's axis say little."], "caution": "Some of these results are doubtful; see the notes after them.", "structure": {"cell": {"a": 4.748, "b": 2.883, "c": 14.67}, "sites": [["Cu", "2a", 0, 0, 0], ["Au", "2a", 0, 0, 0.342], ["Au", "2a", 0, 0, 0.6583], ["Au", "2b", 0.5, 0, 0.1101], ["Au", "2b", 0.5, 0, 0.4478], ["Au", "2b", 0.5, 0, 0.7786]], "relaxed_in": "r²SCAN", "starting_structure": "a calculated one from the Alexandria database"}, "values": {"sites": {"Au1": {"isomer_shift_mm_per_s": null, "quadrupole_splitting_mm_per_s": 0.59, "Vzz_1e21_V_per_m2": 5.36, "asymmetry": 0.52, "Vzz_axis": "along c"}, "Au2": {"isomer_shift_mm_per_s": null, "quadrupole_splitting_mm_per_s": 0.77, "Vzz_1e21_V_per_m2": 7.17, "asymmetry": 0.22, "Vzz_axis": "along c"}, "Au3": {"isomer_shift_mm_per_s": null, "quadrupole_splitting_mm_per_s": 0.3, "Vzz_1e21_V_per_m2": 2.69, "asymmetry": 0.56, "Vzz_axis": "along a"}, "Au4": {"isomer_shift_mm_per_s": null, "quadrupole_splitting_mm_per_s": 0.6, "Vzz_1e21_V_per_m2": 4.9, "asymmetry": 0.98}, "Au5": {"isomer_shift_mm_per_s": null, "quadrupole_splitting_mm_per_s": 0.35, "Vzz_1e21_V_per_m2": 3.24, "asymmetry": 0.36, "Vzz_axis": "along a"}}}, "ground_state": {"method": "r²SCAN", "program": "dft", "energy_above_hull_meV_per_atom": 35, "magnetic_order": "none"}, "notes_on_the_results": {"notes": ["The parameters are for atoms at rest. Velocities are for the γ ray of 77.3 keV. The splitting has the sign of eQVzz, for the ground level's tabulated quadrupole moment Q of +547 mb (Stone, IAEA, INDC(NDS)-0833, 2021). A site's number counts its element's sites in the structure's order.", "At Au1 the isomer shift comes out as −0.03 mm/s.", "At Au2 the isomer shift comes out as −0.07 mm/s.", "At Au3 the isomer shift comes out as −0.37 mm/s.", "At Au3, a coarser mesh of k-points changes the quadrupole splitting by 0.04 mm/s.", "At Au4 the isomer shift comes out as 0.00 mm/s.", "At Au4, a coarser mesh of k-points changes the quadrupole splitting by 0.03 mm/s.", "At Au4 the asymmetry is so near 1 that the quadrupole splitting and Vzz have no sign.", "At Au5 the isomer shift comes out as −0.75 mm/s.", "By Löwdin's projections in the DFT code, Au1's d orbitals hold 9.78 electrons, and dxy + dx²−y² − (dxz + dyz)/2 − dz² is 0.00, with z along the axis of Vzz; Au2's d orbitals hold 9.78 electrons, and dxy + dx²−y² − (dxz + dyz)/2 − dz² is −0.01, with z along the axis of Vzz; Au4's d orbitals hold 9.77 electrons, and dxy + dx²−y² − (dxz + dyz)/2 − dz² is −0.01, with z along the axis of Vzz. These counts move charge from anions to cations, so they compare only between sites with like neighbours, and to about 0.03 electron. A positive imbalance makes Vzz more positive, but uneven p orbitals, which aren't counted, often outweigh it.", "The isomer shift is against a source in Pt, from the density at the nucleus by a straight line that is fitted to the measured shifts of 12 sites. It misses those by nearly a fifth of their range, so the shift isn't given as a value.", "The remaining notes are on the crystal's structure and ground state.", "Another structure of this formula, one from Alexandria in space group P4/mmm, lies 34 meV per atom below the crystal."]}, "run_times": {"this_property": ["r²SCAN single point with electric field gradients (6 atoms, 3,840 k-points): 1.7 min on 4 vCPUs (Intel Xeon).", "r²SCAN single point with electric field gradients on a coarser k-mesh as a check (6 atoms, 2,112 k-points): 95 s on 4 vCPUs (Intel Xeon).", "r²SCAN single point (6 atoms, 972 k-points): 79 s on 4 vCPUs (Intel Xeon).", "Together these used 18 vCPU-minutes."]}}